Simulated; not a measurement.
{"formula": "RbUMoO6", "space_group": "Imma", "property": "relaxed structure and formation energy", "method": {"name": "r²SCAN+U (U = 1 eV on uranium and 2.7 eV on Mo)", "program": "dft", "known_error": "On oxides and halides of Ce and uranium in our tests, it missed measured formation enthalpies by 0.04 eV per atom on average."}, "notes": ["A learned potential took the relaxation's first steps, and DFT finished it. No distortion of lower symmetry was looked for, except any that an order of spins or orbitals brings, so the crystal may be unstable against one.", "The values with spin–orbit coupling rest on a further run, with no atom moved and the spins started along c. All the others leave it out.", "The hull is built from a list of measured and predicted phases of these elements, in the same method. Most of those were relaxed by a learned potential and then loosely by DFT, which in a few left the potential's cell as it was.", "The energies of the metals with a U, and of O₂, F₂ and Cl₂, each have a shift that is fitted to measured formation enthalpies.", "A label such as O1 counts that element's sites, in the structure's order.", "The formation energy is relative to bcc Rb, uranium's fitted energy, Mo's fitted energy and O₂'s fitted energy.", "Our list of phases has no other structure of this formula, so none was compared.", "Uranium has no stable isotope, so this crystal is radioactive.", "Its two gaps alone don't show whether spin–orbit coupling has inverted the bands.", "The formation energy isn't corrected for spin–orbit coupling.", "The gap in r²SCAN+U may be too narrow, but a U on Mo or W can also open a gap in a crystal that is really a metal.", "r²SCAN+U can choose the wrong magnetic order, or give one to a crystal that really has none.", "A U can give moments to a compound with one d electron that really has none, as it does the metal SrVO₃, and VO₂, whose ions really pair."], "caution": "Some of these results are doubtful; see the notes after them.", "values": {"formation_energy_eV_per_atom": -2.55, "energy_above_hull_meV_per_atom": 105, "band_gap_eV": 0.09, "gap_is_direct": false, "least_direct_gap_eV": 0.15, "density_g_per_cm3": 5.59, "volume_Å3_per_atom": 17.02, "magnetic_order": "ferromagnetic", "kind_of_order_is_decided_in_this_method": false, "net_moment_μB_per_formula_unit": 1.0, "band_gap_with_spin_orbit_eV": 0.17, "dimensions_of_bonding": 3, "is_polar": false, "nearest_neighbours_Å": {"Mo–O": 1.9, "U–O": 2.06, "Rb–O": 3.24}, "neighbours": {"Rb": "12 O at 3.24 to 3.72 Å [6 more O at 3.97 to 4.01 Å]", "U": "6 O (4 at 2.06 and 2 at 2.12 Å) [UO₆ octahedron]", "Mo": "6 O (2 at 1.90 and 4 at 1.98 Å) [MoO₆ octahedron]", "O1": "2 Mo at 1.90 Å (147° apart) and 1 Rb at 3.44 Å", "O2": "2 U at 2.12 Å (135° apart) and 3 Rb (1 at 3.24 and 2 at 3.68 Å)", "O3": "1 Mo at 1.98 Å, 1 U at 2.06 Å and 2 Rb at 3.32 and 3.72 Å"}, "shortest_distances_of_other_pairs_Å": {"Mo–Mo": 3.65, "U–Mo": 3.79, "U–U": 3.92}, "lowest_mixture_of_other_formulas": [{"formula": "Rb6UMo4O18", "space_group": "C2/c", "share_of_atoms": 0.403, "formation_energy_eV_per_atom": -2.325, "structure_is_from": "the Materials Project"}, {"formula": "Rb2UMo2O10", "space_group": "P2_1/c", "share_of_atoms": 0.208, "formation_energy_eV_per_atom": -2.435, "structure_is_from": "the Materials Project"}, {"formula": "U2O5", "space_group": "C2/c", "share_of_atoms": 0.194, "formation_energy_eV_per_atom": -3.477, "structure_is_by_analogy": true}, {"formula": "UMoO5", "space_group": "Pcca", "share_of_atoms": 0.194, "formation_energy_eV_per_atom": -2.754, "structure_is_from": "the Materials Project"}], "energy_above_that_mixture_meV_per_atom": 105}, "structure": {"cell": {"a": 7.291, "b": 7.845, "c": 10.712}, "sites": [["Rb", "4e", 0, 0.25, 0.6215], ["U", "4a", 0, 0, 0], ["Mo", "4c", 0.25, 0.25, 0.25], ["O", "4e", 0, 0.25, 0.3005], ["O", "4e", 0, 0.25, 0.9239], ["O", "16j", 0.2002, 0.0692, 0.1258]], "relaxed_in": "r²SCAN+U (U = 1 eV on uranium and 2.7 eV on Mo)", "before_relaxation": {"source": "a calculated one from the Alexandria database", "space_group": "Imma", "cell": {"a": 7.399, "b": 7.898, "c": 10.873}, "sites": [["Rb", "4e", 0, 0.25, 0.6291], ["U", "4a", 0, 0, 0], ["Mo", "4c", 0.25, 0.25, 0.25], ["O", "4e", 0, 0.25, 0.3027], ["O", "4e", 0, 0.25, 0.926], ["O", "16j", 0.1967, 0.0672, 0.1259]]}}, "notes_on_the_results": {"notes": ["Through its 6 O, U shares corners with 2 U (U–O–U 135°) and 4 Mo. Through its 6 O, Mo shares corners with 4 U and 2 Mo (Mo–O–Mo 147°). That count leaves out Rb.", "The magnetic order is undecided, since the lowest states are too close to rank with confidence.", "The gap depends on the order: in r²SCAN+U and on the same k-points, another state, with opposed spins and no net moment, has a gap of 0.32 eV.", "Occupations of the f and d shells' natural orbitals, out of 1 for each spin, with U = 2.7 eV on Mo and 1 eV on uranium: U, majority 0.34, 0.32, 0.25, 0.18, 0.13, 0.12, 0.00 and minority 0.28, 0.27, 0.24, 0.13, 0.12 × 2, 0.00; Mo, majority 0.93, 0.40, 0.38, 0.34, 0.33 and minority 0.38, 0.37, 0.28, 0.27, 0.21.", "The electrons with a U may settle in several states, and this is the lowest that a search found in this cell.", "The band gap is indirect, from a point near k = (0.51, 0, 0) to the zone-boundary point k = (0, 0, 1). Both edges of the gap belong to the majority spin. The least direct gap within one spin lies at the zone-boundary point k = (0, 0, 1). Here k is in the reciprocal axes of the conventional cell."]}, "run_times": {"relaxation_and_ground_state": ["The learned potential PET-OMat, first guess at the structure, which DFT may not use (18 atoms): 11 s on 4 vCPUs (AMD EPYC).", "r²SCAN+U single point, 7 runs (18 atoms): from 22 s (16 k-points, spin-polarised, light settings) to 2.3 min (45 k-points, spin-polarised) on 4 vCPUs (Intel Xeon), summing to 6.0 min.", "r²SCAN+U single point, 12 runs: from 15 s (18 atoms, 72 k-points, spin-polarised, light settings) to 6.1 min (36 atoms, 160 k-points, spin-polarised) on 16 vCPUs (Intel Xeon), summing to 20 min.", "r²SCAN+U search for the lowest filling of the orbitals, 2 runs (18 atoms, 2×2×2 k-mesh, spin-polarised, light settings): 37 s to 3.2 min each on 4 vCPUs (Intel Xeon).", "r²SCAN+U relaxation, 3 runs (18 atoms): from 90 s (72 k-points, spin-polarised, 4 steps) to 2.0 min (300 k-points, 5 steps) on 16 vCPUs (Intel Xeon), summing to 5.5 min.", "r²SCAN+U single point with band energies, 4 runs (18 atoms, spin-polarised): from 44 s (108 k-points, bands at 13 k-points) to 2.6 min (320 k-points, bands at 154 k-points) on 16 vCPUs (Intel Xeon), summing to 6.3 min.", "r²SCAN+U+SOC single point with band energies, 2 runs (18 atoms, 108 k-points): 3.4 min (bands at 13 k-points) and 21 min (with a search for the band edges over many further k-points) on 16 vCPUs (Intel Xeon).", "Together these used 16 vCPU-hours."]}}